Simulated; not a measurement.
{"formula": "FeAu2", "space_group": "C2/m", "property": "orbital make-up of the electronic states", "method": {"name": "r²SCAN, with Löwdin's projections of the states", "program": "our DFT code", "known_error": "In our tests on 61 crystals, our DFT code and VASP agreed within 0.05 eV on a centre and 1 point on a share nine times in ten, but another choice of orbitals often changes a share by 10 to 60% of itself, and typically moves a centre by 0.1 eV, or by 0.3 for an early metal's d and 0.7 for a metal's p."}, "notes": ["Our DFT code projects the states on free atoms' orbitals, made orthogonal by Löwdin's method, and our own script averages over energy, so counts and shares are approximate.", "A shell's centre is the mean energy of the middle 80% of its filled states, over all its element's atoms, and its marks are the means around their 10% and 90% points. Its count includes its share of the bonds, so a formally empty shell has one too.", "Energies are from the Fermi level, and states are counted down to −12 eV. A shell may have gaps between its marks, so its centre is a mean and needn't be a level. Weight in a distant band can pull a mark far out, and the centre too.", "Densities of states are of both spins, and are converged to about 5%, except beside narrow peaks and in dips. Those at the Fermi level are averaged over about 0.1 eV, so beside a steep edge they take in its tail.", "The rest of the states lies in shells that aren't named, such as most elements' outer s, or in no orbital, as between the atoms. Most metals' empty p shells aren't projected on, so their neighbours' counts and shares take in part of that weight.", "These states are calculated without spin–orbit coupling, which would split Au 5d.", "The remaining notes are on the crystal's structure and ground state.", "r²SCAN puts the magnetic metals Cr, Fe and Co too low in energy beside many of their compounds, so one that has been made can seem unstable, most of all where that element is among its competing phases.", "r²SCAN can give a metal moments that are too large, or that the real one lacks, and can choose the wrong order."], "caution": "The crystal's structure or ground state is in some doubt; see the notes after the results.", "values": {"filled_shells": {"Fe 3d": {"electrons_per_atom": 6.6, "centre_eV": -3.17, "lower_mark_eV": -5.5, "upper_mark_eV": -0.9}, "Au 5d": {"electrons_per_atom": 9.7, "centre_eV": -4.72, "lower_mark_eV": -6.6, "upper_mark_eV": -2.7}}, "states_at_the_fermi_level_per_eV_per_atom": 0.47, "mean_states_per_eV_per_atom_in_ranges_from_the_fermi_level": {"−1.5 to 0 eV": 0.53, "−0.3 to 0 eV": 0.47, "0 to 0.3 eV": 0.53, "0 to 1.5 eV": 0.62}, "shares_at_the_fermi_level_percent": {"Fe 3d": 52, "Au 5d": 14, "the rest": 34}, "states_at_the_fermi_level_per_eV_per_atom_of_its_element": {"Fe 3d": 0.72, "Au 5d": 0.098}}, "structure": {"cell": {"a": 9.449, "b": 2.955, "c": 7.405, "beta": 112.45}, "sites": [["Fe", "4i", 0.1857, 0, 0.0789], ["Au", "4i", 0.1663, 0, 0.5951], ["Au", "4i", 0.4947, 0, 0.7807]], "relaxed_in": "r²SCAN", "starting_structure": "a calculated one from the Alexandria database"}, "ground_state": {"method": "r²SCAN", "program": "our DFT code", "energy_above_hull_meV_per_atom": 50, "magnetic_order": "antiferromagnetic", "kind_of_order_is_decided_in_this_method": false}, "notes_on_the_results": {"notes": ["Within 1.5 eV of the Fermi level the density of states, per eV and atom and averaged over about 0.1 eV, is highest (0.84) at +1.10 eV. Within 1.5 eV of the Fermi level it is lowest (0.43) at −0.75 eV.", "The remaining notes are on the crystal's structure and ground state.", "The magnetic order is undecided, since the lowest states are too close to rank with confidence."]}, "run_times": {"this_property": ["Our DFT code, r²SCAN single point with density of states (12 atoms, 13×13×13 k-mesh, 23×23×23 k-mesh for the density of states, spin-polarised): 22 min on 16 vCPUs (Intel Xeon)."]}}